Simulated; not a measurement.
{"formula": "KBe3NiF9", "space_group": "P-6c2", "property": "refractive index and optical absorption", "method": {"name": "r²SCAN+U by independent particles, moved to HSE06's gap, without excitons, local fields, phonons or spin–orbit coupling", "program": "dft", "known_error": "We have no test on magnets, and in our tests on 54 other crystals with direct gaps over 1.2 eV, it missed the refractive index measured below the gap by 3% on average."}, "notes": ["In a magnet one shift for all transitions is crude, and those within an ion's own shell, which colour many such crystals, are missing.", "The onsets share the error of HSE06's gap. In our tests on 44 magnetic insulators of 3d metals, HSE06 missed the measured gap, mostly an edge of absorption, by 0.7 eV on average, and was usually too wide.", "Coordinates of k are in the reciprocal axes of the conventional cell.", "The remaining notes are on the crystal's structure and ground state.", "In our tests on five chlorides and bromides, the gap in r²SCAN with a U was up to 1.5 eV too narrow. We have tested no fluoride, whose gap may be several eV too narrow.", "r²SCAN+U can choose the wrong magnetic order, or give one to a crystal that really has none."], "caution": "Some of these results are doubtful; see the notes after them.", "structure": {"cell": {"a": 6.547, "c": 9.594}, "sites": [["K", "2a", 0, 0, 0], ["Be", "6k", 0.4484, 0.0541, 0.25], ["Ni", "2c", "1/3", "2/3", 0], ["F", "6k", 0.4223, 0.2814, 0.25], ["F", "12l", 0.0836, 0.4115, 0.1175]], "relaxed_in": "r²SCAN+U (U = 2.4 eV on Ni)", "starting_structure": "a guess, made by putting other elements into another crystal's structure, and relaxing or resizing it with learned potentials"}, "values": {"refractive_index_at_long_wavelengths": 1.36, "electronic_permittivity": 1.86, "refractive_index_at_589_nm": 1.37, "birefringence_at_long_wavelengths": 0.003, "birefringence_at_589_nm": 0.003, "abbe_number": 110, "onset_of_direct_absorption_at_1_per_μm_eV": 7.21, "onset_above_band_gap_eV": 0.4, "onset_of_direct_absorption_at_10_per_μm_eV": 8.71, "direct_absorption_at_589_nm_per_μm": 0, "efficiency_of_an_ideal_solar_cell_0.5_μm_thick_by_direct_absorption_percent": 0.0}, "ground_state": {"method": "r²SCAN+U", "program": "dft", "energy_above_hull_meV_per_atom": 0, "magnetic_order": "antiferromagnetic", "kind_of_order_is_decided_in_this_method": false}, "notes_on_the_results": {"notes": ["Every transition is moved up by 1.09 eV, which makes the least direct gap 6.81 eV, as in HSE06. That is also its band gap, to within 0.02 eV.", "The transition across r²SCAN+U's least direct gap, at a point near k = (0.32, 0.32, 0.26), is forbidden or nearly so: its Kane energy 2|p|²/m is under 0.01 eV. No transition at that point up to 3.0 eV higher has a mean Kane energy of 1 eV.", "Direct absorption that is under 1 per μm, but can still matter in a thick piece, begins at the least direct gap of 6.81 eV.", "Some polarisation reaches 1 per μm at 7.18 eV, but from 7.27 to 7.60 eV none does, and only at 7.61 eV do they all. By axis, it is first reached at 7.61 eV across c and 7.18 eV along c. In between, the strongest absorption falls back to 0.00 per μm, at 7.40 eV.", "Up to 14 eV, the mean ε₂, smoothed by 0.1 eV, has peaks of 0.37 at 8.8 eV and 0.72 at 11.1 eV.", "A weaker band lies below the main absorption, and the onset at 1 per μm may be either's.", "The remaining notes are on the crystal's structure and ground state.", "The magnetic order is undecided, since the lowest states are too close to rank with confidence.", "The gap depends on the order: in r²SCAN+U and on the same k-points, another state, with a net moment of 2.0 μB per formula unit, has a gap that is 0.11 eV narrower."]}, "run_times": {"this_property": ["HSE06 single point with band energies (28 atoms, 18 k-points, bands at 3 k-points, spin-polarised): 1.7 min on 16 vCPUs (Intel Xeon).", "r²SCAN+U single point with independent-particle optics (28 atoms, 144 k-points, 190 bands, k·p interpolation between the k-points, spin-polarised): 68 s on 16 vCPUs (AMD EPYC).", "r²SCAN+U single point with independent-particle optics (28 atoms, 144 k-points, 1 k-point for the optics, 65 empty bands, spin-polarised): 79 s on 16 vCPUs (Intel Xeon).", "Together these used 66 vCPU-minutes."]}}